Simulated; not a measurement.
{"fragment": "CH3C(CH)CH3", "formula": "C4H7", "face": "Al₃Ti(110)", "about": "Part of a network of reactions for the thermal atomic layer deposition of Al3Ti on itself. The slab was cut from the crystal at rev-vdW-DF2's lattice (a = 3.833, c = 8.610 Å), and is 8.1 Å thick, with its lowest 57% of atoms held and Al outermost. In rev-vdW-DF2 it had the lowest surface energy of 23 endings of 9 low-index faces that aren't polar, each in its smallest cell, at chemical potentials midway between those of the film's equilibria with its two neighbouring solids. In rev-vdW-DF2's tests of this slab with Cl, CO and an adatom, a finer k-mesh than the energies' moved an energy of adsorption by up to 0.03 eV (1.9%), a wider cell (where the site was the same) by 0.007 eV (0.5%), and more held layers by 0.07 eV (4.5%), where the percentages are of those energies' mean size.", "method": "Plane-wave PAW DFT. rev-vdW-DF2 made the structures and vibrations, from starts that learned potentials proposed, and r²SCAN+rVV10, optB88-vdW and RPBE are single points on those structures. optB88-vdW is close kin to rev-vdW-DF2, so their agreement shows little, and RPBE has no dispersion, so it binds large fragments too weakly. A star marks what is adsorbed. Each fragment is alone in its cell on a clean face, where a film that grows is crowded and rough. Energies are electronic, with no zero-point energy unless they say so. The slab is Al66Ti18, with its lowest 48 atoms held, in a cell of 1.40 nm² by 25 Å, with a dipole correction. Its k-mesh is 2×2 shifted for structures and 3×3 shifted for energies, which are extrapolated from a Gaussian smearing of 0.2 eV. Each energy had a search for lower electronic states. rev-vdW-DF2's also tested for a magnet, and the other methods have spin only where it found one. Free molecules and solids were relaxed in rev-vdW-DF2 too, in cells and meshes of their own, and each method has one cutoff for them and the slab. Atoms count as bonded within 1.22 times the sum of their covalent radii plus 0.1 Å, and hollows of different stacking aren't told apart. Wavenumbers are with the slab held still, so by the reduced mass the stretch of a bond to one of its atoms is too low, by up to about half where that atom is much the lighter.", "search": "The learned potential PET-MAD relaxed 112 starts, which were made by docking it at random sites. It then tried 64 changes to the lowest. Another learned potential relaxed 144 more starts. DFT relaxed 4 of the proposed structures.", "known_errors": ["Against 9 binding energies of H, O and small molecules on Ru, Rh and Ir, derived from measurements, the mean absolute error was 0.33 eV (29% of the mean size) in rev-vdW-DF2, 0.49 (43%) in r²SCAN+rVV10, 0.33 (29%) in optB88-vdW and 0.29 (25%) in RPBE. In rev-vdW-DF2, all of them were too strong. RPBE's error is mostly that of NH₃ and two alkanes, which it binds too weakly or not at all. In rev-vdW-DF2, 7 differences between them of over 0.2 eV (0.61 on average) were 25% off, and 100% had the right sign. So rev-vdW-DF2 missed our pass mark (0.2 eV and 25%, with differences under 50% off and 85% right in sign). Trends between faces are barely tested. No measured case had a halogen, a precursor or a large ligand, or was on Mo or a compound.", "A random 75 early fragments were searched again, about three times as hard and from another seed. In rev-vdW-DF2 that found a state over 0.1 eV lower (3% of a mean formation energy) in 6 of them, by at most 0.8 eV. The larger ones among them had had about 50 to 65 starts on PET-MAD, where later ones have 112."], "formation_energy_eV": {"reaction": "4 CH4(g) → CH3C(CH)CH3* + 4.5 H2(g)", "rev-vdW-DF2": 3.04, "r²SCAN+rVV10": 3.41, "optB88-vdW": 3.0, "RPBE": 4.3, "range": "1.30 eV, 38% of their mean size (0.41 eV without RPBE)", "signs": "agree"}, "in_rev-vdW-DF2": {"bonded": "C to 2 Al and 1 Ti; H to 1 Ti; C to 1 Al", "bonds_to_the_slab_Å": {"C1–Al(s)": [1.99, 2.11], "C1–Ti(s)": [2.52], "H2–Ti(s)": [2.08], "C3–Al(s)": [2.39]}, "own_bonds_Å": {"C1–C3": 1.41, "C3–C4": 1.5, "C3–C8": 1.5}, "bader_charge_e": -1.24, "bader_charges_e": {"C1": -1.15, "C3": -0.14, "C4": 0.01, "C8": 0.01}, "work_function_eV": {"clean": 4.3, "with_it": 3.86}, "d_band_centre_of_the_bonded_atoms_when_clean_eV": 1.23, "largest_move_of_a_slab_atom_Å": 0.17, "wavenumbers_cm-1": "72 76 105 145 155 191 266 329 410 437 568 742 811 913 950 1019 1038 1154 1330 1346 1350 1369 1405 1417 1425 1456 2494 2897 2907 2960 2967 2998 3000", "poses_and_their_eV_above_it_on_the_structures_mesh": [["C to 2 Al and 1 Ti; H to 1 Ti; C to 1 Al", 0.0], ["C to 2 Al", 0.17]], "structure_Å": "C1 0.00 0.00 1.02; H2 0.09 1.13 0.91; C3 0.72 -0.42 2.15; C4 1.58 0.54 2.93; H5 2.47 0.04 3.35; H6 1.90 1.39 2.32; H7 1.00 0.94 3.79; C8 0.45 -1.74 2.83; H9 1.38 -2.22 3.16; H10 -0.10 -2.44 2.18; H11 -0.17 -1.56 3.73; Ti(s) 0.07 1.25 -1.17; Al(s) -1.43 -0.98 0.03; Al(s) 1.56 -0.97 -0.02"}, "run_times": ["a search for a fragment's poses with the learned potential PET-MAD (95 atoms): 517 s on 16 vCPUs (Intel Xeon).", "relaxations with a learned potential, and not DFT (95 atoms): 26 s on one shared H100.", "rev-vdW-DF2 relaxation of a slab, 5 runs (84 to 95 atoms): 22 to 538 s each on 16 vCPUs (AMD EPYC, Intel Xeon).", "rev-vdW-DF2 single point on a slab, with a search for lower electronic states, 3 runs (84 to 95 atoms): 16 to 228 s each on 16 vCPUs (AMD EPYC).", "r²SCAN+rVV10 single point on a slab, with a search for lower electronic states, 2 runs (84 to 95 atoms): 87 to 232 s each on 16 vCPUs (AMD EPYC, Intel Xeon).", "optB88-vdW single point on a slab, with a search for lower electronic states, 2 runs (84 to 95 atoms): 23 to 55 s each on 16 vCPUs (AMD EPYC, Intel Xeon).", "RPBE single point on a slab, with a search for lower electronic states, 2 runs (84 to 95 atoms): 21 to 125 s each on 16 vCPUs (AMD EPYC, Intel Xeon).", "rev-vdW-DF2 force constants of an adsorbate by finite differences in the DFT code, 2 runs (95 atoms): 797 to 852 s each on 16 vCPUs (Intel Xeon)."]}